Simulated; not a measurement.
{"formula": "NiPdTe3", "space_group": "Cmc2_1", "property": "electric field gradients and quadrupole couplings", "method": {"name": "r²SCAN", "program": "our DFT code", "known_error": "In our tests on 74 crystals, 83 quadrupole couplings of various elements lay typically 10% from the measured ones, and within 25% four times in five, though small ones can be far off."}, "notes": ["The gradients are for atoms at rest. Vzz is the tensor's principal value of largest size. A coupling is the size of eQVzz/h, for the isotope's tabulated quadrupole moment Q (Stone, IAEA, INDC(NDS)-0833, 2021). A site's number counts its element's sites in the structure's order.", "Spin–orbit coupling is left out, which can move the gradients at and beside Te. In our tests it moved some heavy elements' by next to nothing, and Bi's in Bi₂Se₃ by over half.", "The gradient at Pd is what is left of large parts that cancel. In our repeats of gradients over 0.3 × 10²¹ V/m² that passed our other checks, our DFT code's and VASP's sizes differed by over a quarter at 3 of 36 sites of Pd and 12 of 55 of Pt.", "The gradient at Ni is less sure than the known error says. In our repeats of gradients over 0.3 × 10²¹ V/m² that passed our other checks, our DFT code's and VASP's sizes differed by over a quarter at 17 of 48 sites of Ni and 12 of 44 of Ir, against 4% of all others."], "caution": "Some of these results are doubtful; see the notes after them.", "structure": {"cell": {"a": 3.958, "b": 20.656, "c": 5.528}, "sites": [["Ni", "4a", 0, 0.1743, 0], ["Pd", "4a", 0, 0.4843, 0.0062], ["Te", "4a", 0, 0.0589, 0.8009], ["Te", "4a", 0, 0.2866, 0.2195], ["Te", "4a", 0, 0.3696, 0.7663]], "relaxed_in": "r²SCAN", "starting_structure": "a calculated one from the Alexandria database"}, "values": {"sites": {"Ni": {"Vzz_1e21_V_per_m2": -1.14, "asymmetry": 0.83, "Vzz_axis": "at 83° to its shortest bond (to Te)", "isotope": "61Ni", "quadrupole_coupling_size_MHz": 4.46, "highest_NQR_line_MHz": 2.47}, "Pd": {"Vzz_1e21_V_per_m2": -3.03, "asymmetry": 0.72, "isotope": "105Pd", "quadrupole_coupling_size_MHz": 48.4, "highest_NQR_line_MHz": 13.4}, "Te1": {"Vzz_1e21_V_per_m2": 11.8, "asymmetry": 0.81}, "Te2": {"Vzz_1e21_V_per_m2": 21.2, "asymmetry": 0.83}, "Te3": {"Vzz_1e21_V_per_m2": 29.5, "asymmetry": 0.51}}}, "ground_state": {"method": "r²SCAN", "program": "our DFT code", "energy_above_hull_meV_per_atom": 46, "magnetic_order": "none"}, "notes_on_the_results": {"notes": ["By Löwdin's projections, Ni's d orbitals hold 8.87 electrons, and dxy + dx²−y² − (dxz + dyz)/2 − dz² is −0.04, with z along the axis of Vzz. These counts move charge from anions to cations, so they compare only between sites with like neighbours, and to about 0.03 electron. A positive imbalance makes Vzz more positive, but uneven p orbitals, which aren't counted, often outweigh it.", "At Pd, Te1, Te2 and Te3, a coarser mesh of k-points may change the gradient by up to a quarter, or by 0.04 × 10²¹ V/m² where it is small.", "Where the asymmetry is near 1, Vzz's sign and axis say little."]}, "run_times": {"this_property": ["Our DFT code, r²SCAN single point with electric field gradients, 2 runs (10 atoms): 35 s (960 k-points) and 47 s (1,800 k-points) on 16 vCPUs (AMD EPYC).", "Our DFT code, r²SCAN single point (10 atoms, 400 k-points): 95 s on 4 vCPUs (AMD EPYC).", "Together these used 28 vCPU-minutes."]}}